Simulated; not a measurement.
{"property": "migration barrier, by several methods", "host": "BN", "host_structure": "zinc-blende", "defect": "interstitial Ga", "charge": 1, "unpaired_electrons": 0, "definition": "The highest point of the lowest path that was found on which the guest can travel without end in at least one direction, counted from the defect's lowest form (a form is a relaxed local minimum), at a fixed charge and spin. As for diffusion in equilibrium, the path needn't pass through that form, though a guest that starts there has to get out of it first. The guest may take a host atom's site while that atom stays beside it (within 3.3 Å for the lowest form, unless the path has a lower one, and about 4.7 Å on the way, or 0.3 Å more in the larger cell). It leaves out the energy to form the defect, and any trapping at others. That path is r²SCAN's, for travel in all three dimensions. A rough first look in r²SCAN tried the charges +3 and +1. This one was taken as the lowest of those over part of the gap. It needn't be the stable one at a given Fermi level.", "in_every_method": "The structures are r²SCAN's, in fixed supercells on the host's r²SCAN lattice, and the other methods' values are at those. A method shares the doubts of those that it builds on. There is no zero-point, thermal or spin–orbit term, and the two functionals have no added dispersion term. The values are for supercells with no spin polarisation, and a state with opposite moments on two parts of the defect can be lower. A charged cell has a uniform background, and no correction, which would nearly cancel in a barrier.", "check_against_measurements": "Only the two functionals were set against measurements of anything like this defect. The search can miss a lower form or path, which no later method would mend, and a measured barrier can include trapping or be along a harder direction.", "methods": [{"method": "r²SCAN", "program": "dft", "how": "Plane-wave PAW DFT, on the host's r²SCAN lattice, with the supercell fixed and all atoms free. Forms were relaxed from many starts and joined by climbing-image elastic bands, in r²SCAN at 420 eV, in 128 sites with one mean-value k-point. The search then went on from its low forms and hops in 432 sites with the Γ point. In all it took 120 relaxations and 113 bands in r²SCAN. r²SCAN's barrier is from single points on the deciding structures, at 520 eV with one mean-value k-point. Those runs were made earlier, and aren't among the times below.", "known_error": "It missed 10 loosely measured barriers of interstitials, most in nitrides, by 0.43 eV on average (at worst 1.15 too low).", "barrier_eV": 5.37}, {"method": "HSE06", "program": "dft", "how": "r²SCAN's value, plus the change from r²SCAN to HSE06 in self-consistent single points, in 128 sites at 520 eV with one mean-value k-point.", "known_error": "With its own structures it did about as well as r²SCAN on those.", "barrier_eV": 5.46}, {"method": "RPA+ on r²SCAN's orbitals", "program": "dft", "how": "r²SCAN's value, plus the change from r²SCAN to exact exchange with random-phase correlation and a local short-range correction, evaluated once on r²SCAN's orbitals. That is for the whole cell of 128 sites at 500 eV, without the cores' correlation, at the one k-point (½, ½, 0).", "known_error": "It wasn't checked on this sort of defect, and was no nearer than r²SCAN to other guests' measured barriers. Another k-point moved its change by up to 0.24 eV in a test with a small gap, and by 0.03 or less in four others.", "barrier_eV": 5.53, "each_run_with_its_scf": ["14.3 minutes on 32 vCPUs, with 21 GiB", "15.2 minutes on 32 vCPUs, with 22 GiB"]}, {"method": "RPA+ on HSE06's orbitals", "program": "dft", "how": "HSE06's value, plus the change from HSE06 to exact exchange with random-phase correlation and a local short-range correction, evaluated once on HSE06's orbitals. That is for the whole cell of 128 sites at 500 eV, without the cores' correlation, at the one k-point (½, ½, 0).", "known_error": "It wasn't checked on this sort of defect, and was no nearer than r²SCAN to other guests' measured barriers. Other k-points moved its change by up to 0.05 eV in five hops in Si and Ge.", "barrier_eV": 5.54, "each_run_with_its_scf": ["17.9 minutes on 32 vCPUs, with 27 GiB", "18.3 minutes on 32 vCPUs, with 28 GiB"]}, {"method": "CCSD(T) embedded in RPA+", "program": "dft", "how": "The value in RPA+ on HSE06's orbitals, plus the change when coupled cluster with singles, doubles and perturbative triples replaces it for 68 electrons on and around 1 Ga, 3 B and 7 N, in the same cell and at the same k-point. It keeps about 8 to 11 virtual natural orbitals for each occupied one, with an MP2 correction for more. The rest of the crystal stays in RPA+.", "known_error": "It wasn't checked on this sort of defect, and was no nearer than r²SCAN to other guests' measured barriers. A larger region or more virtual orbitals moved it by up to 0.03 eV in five simple closed-shell hops.", "barrier_eV": 5.56, "each_run_with_its_scf_and_rpa": ["47.6 minutes on 32 vCPUs, with 41 GiB", "57.3 minutes on 32 vCPUs, with 41 GiB"]}], "warnings_in_those_runs": {"correlation_precision": "With these settings, the correlated method runs partly below double precision."}, "structures": {"about": "r²SCAN's places in the smaller cell, in Å, of the atoms near the change, at the minimum and then at the saddle, where like atoms are paired by nearness. The saddle needn't lie beside the minimum, so the arrows needn't show a single hop, and an atom's periodic image may be nearer to the guest than the place that is shown. A star marks CCSD(T)'s region.", "unit_cell_ang": [[3.61, 0.0, 0.0], [0.0, 3.61, 0.0], [0.0, 0.0, 3.61]], "supercell_ang": [[0.0, 7.219, 7.219], [7.219, 0.0, 7.219], [7.219, 7.219, 0.0]], "atoms": ["Ga* 0.00 0.00 0.00 → -0.66 0.86 -0.45", "B* 0.70 -1.86 1.87 → -0.03 -1.89 1.89", "B* -0.73 -1.77 1.79 → -0.02 -0.38 0.73", "N* 1.23 -0.95 0.94 → 1.09 -1.01 1.01", "N* -1.05 1.05 0.99 → -0.68 0.64 1.32", "N* 1.14 -2.79 2.77 → 0.92 -2.70 2.69", "N* -1.14 -0.76 2.70 → -0.94 -0.95 2.77", "N* -1.13 -2.69 0.77 → -0.92 -2.67 0.88", "N* -1.05 -0.99 -1.05 → -1.02 -0.93 -0.97", "N* 1.01 1.05 -1.05 → 1.00 1.11 -1.08", "B* -1.85 1.87 -0.03 → -2.02 2.05 -0.29", "B 0.01 1.87 -1.87 → 0.05 1.99 -1.99", "B -1.85 0.03 -1.87 → -1.93 0.03 -1.93", "B 1.90 -1.76 3.64 → 1.82 -1.77 3.59", "B 1.91 -3.64 1.76 → 1.82 -3.59 1.76", "N -0.91 2.75 -0.95 → -0.93 2.91 -1.08", "B -1.91 -1.76 3.61 → -1.84 -1.79 3.61", "B -1.90 -3.61 1.77 → -1.84 -3.57 1.77", "B -1.96 0.13 1.79 → -1.87 -0.04 1.90", "B 1.92 0.07 1.81 → 1.89 0.04 1.85", "B -1.96 -1.79 -0.12 → -1.87 -1.79 -0.03", "N -2.73 0.95 -0.95 → -2.86 0.97 -1.06", "B 1.93 -1.81 -0.07 → 1.85 -1.81 -0.04", "N -0.91 0.95 -2.75 → -0.93 0.97 -2.79", "B 0.02 -3.57 3.57 → -0.01 -3.56 3.56", "N -2.77 -2.67 2.67 → -2.74 -2.66 2.66", "N -2.79 -0.84 0.84 → -2.73 -0.85 0.87", "N 2.77 -0.85 2.71 → 2.74 -0.88 2.70", "N 2.77 -2.71 0.85 → 2.73 -2.69 0.86", "B -0.04 1.87 1.79 → 0.06 1.82 1.89", "B -0.03 -3.56 -0.05 → -0.01 -3.57 -0.04", "B -0.03 0.05 3.56 → 0.01 0.02 3.63", "B -0.04 -1.79 -1.87 → -0.02 -1.76 -1.84", "N 0.88 0.93 2.65 → 0.97 0.93 2.75", "B 1.82 0.06 -1.87 → 1.79 0.07 -1.86", "B 1.82 1.88 -0.06 → 1.82 1.88 -0.06", "N 0.88 2.74 0.86 → 0.86 2.72 0.85", "N 0.89 -0.87 4.44 → 0.91 -0.87 4.49", "N 0.89 -4.45 0.87 → 0.89 -4.47 0.86", "N -0.91 -2.65 4.44 → -0.92 -2.65 4.45", "N -0.91 -4.44 2.65 → -0.92 -4.46 2.66", "N 0.89 -2.65 -0.93 → 0.88 -2.65 -0.93", "B -0.02 3.65 -0.04 → -0.03 3.68 -0.06", "B -3.67 -1.76 1.76 → -3.65 -1.76 1.77", "B 3.65 -1.77 1.77 → 3.63 -1.78 1.76", "N 0.88 -0.86 -2.74 → 0.87 -0.84 -2.74", "N 2.73 0.96 0.86 → 2.69 0.94 0.86", "N 2.73 -0.86 -0.96 → 2.68 -0.84 -0.94", "N -2.73 2.76 0.85 → -2.72 2.76 0.84", "B -3.66 0.06 -0.06 → -3.65 0.06 -0.06"]}, "run_times": ["r²SCAN single point, in the DFT code, 2 runs (129 atoms): 7 to 22 s each on 16 vCPUs (AMD EPYC, Intel Xeon).", "HSE06 single point, in the DFT code, 2 runs (129 atoms): 22 to 24 s each on 16 vCPUs (AMD EPYC).", "RPA+ single point on r²SCAN's orbitals, in the DFT code, 2 runs (129 atoms): 860 to 913 s each on 32 vCPUs (AMD EPYC).", "RPA+ single point on HSE06's orbitals, in the DFT code, 2 runs (129 atoms): 1,075 to 1,102 s each on 32 vCPUs (AMD EPYC).", "CCSD(T) within RPA+ single point on HSE06's orbitals, in the DFT code, 2 runs (129 atoms): 2,855 to 3,438 s each on 32 vCPUs (AMD EPYC)."]}